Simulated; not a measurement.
{"formula": "Sc2VAl3", "space_group": "R-3m", "property": "orbital make-up of the electronic states", "method": {"name": "r²SCAN, with Löwdin's projections of the states", "program": "our DFT code", "known_error": "In our tests on 61 crystals, our DFT code and VASP agreed within 0.05 eV on a centre and 1 point on a share nine times in ten, but another choice of orbitals often changes a share by 10 to 60% of itself, and typically moves a centre by 0.1 eV, or by 0.3 for an early metal's d and 0.7 for a metal's p."}, "notes": ["Our DFT code projects the states on free atoms' orbitals, made orthogonal by Löwdin's method, and our own script averages over energy, so counts and shares are approximate.", "A shell's centre is the mean energy of the middle 80% of its filled states, over all its element's atoms, and its marks are the means around their 10% and 90% points. Its count includes its share of the bonds, so a formally empty shell has one too.", "Energies are from the Fermi level, and states are counted down to −17 eV. A shell may have gaps between its marks, so its centre is a mean and needn't be a level. Weight in a distant band can pull a mark far out, and the centre too.", "Densities of states are of both spins, and are converged to about 5%, except beside narrow peaks and in dips. Those at the Fermi level are averaged over about 0.1 eV, so beside a steep edge they take in its tail.", "The rest of the states lies in shells that aren't named, such as most elements' outer s, or in no orbital, as between the atoms. Most metals' empty p shells aren't projected on, so their neighbours' counts and shares take in part of that weight.", "The d shell of Sc is wide enough to take in part of the neighbours' states, so its weight in the filled states and at the Fermi level can be too high.", "The remaining notes are on the crystal's structure and ground state.", "r²SCAN can give a metal moments that are too large, or that the real one lacks, and can choose the wrong order."], "values": {"filled_shells": {"Sc 3d": {"electrons_per_atom": 1.8, "centre_eV": -1.42, "lower_mark_eV": -4.2, "upper_mark_eV": -0.3}, "V 3d": {"electrons_per_atom": 3.9, "centre_eV": -1.23, "lower_mark_eV": -2.9, "upper_mark_eV": -0.4}, "Al 3p": {"electrons_per_atom": 2.5, "centre_eV": -2.83, "lower_mark_eV": -6.4, "upper_mark_eV": -0.7}}, "states_at_the_fermi_level_per_eV_per_atom": 0.52, "mean_states_per_eV_per_atom_in_ranges_from_the_fermi_level": {"−1.5 to 0 eV": 0.86, "−0.3 to 0 eV": 0.51, "0 to 0.3 eV": 0.6, "0 to 1.5 eV": 0.78}, "shares_at_the_fermi_level_percent": {"Sc 3d": 51, "V 3d": 21, "Al 3p": 18, "the rest": 10}, "states_at_the_fermi_level_per_eV_per_atom_of_its_element": {"Sc 3d": 0.79, "V 3d": 0.67, "Al 3p": 0.19}}, "structure": {"cell": {"a": 5.385, "c": 13.026}, "sites": [["Sc", "6c", 0, 0, 0.3725], ["V", "3a", 0, 0, 0], ["Al", "9d", 0.5, 0, 0.5]], "relaxed_in": "r²SCAN", "starting_structure": "a calculated one from the Alexandria database"}, "ground_state": {"method": "r²SCAN", "program": "our DFT code", "energy_above_hull_meV_per_atom": 0, "magnetic_order": "antiferromagnetic"}, "notes_on_the_results": {"notes": ["Within 1.5 eV of the Fermi level the density of states, per eV and atom and averaged over about 0.1 eV, is highest (1.27) at +1.30 eV. Within 1.5 eV of the Fermi level it is lowest (0.20) at +0.65 eV."]}, "run_times": {"this_property": ["Our DFT code, r²SCAN single point with density of states (12 atoms, 8×8×8 k-mesh, 14×14×14 k-mesh for the density of states, spin-polarised): 52 s on 16 vCPUs (AMD EPYC)."]}}